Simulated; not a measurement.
{"formula": "WO3", "space_group": "P2_1/c", "property": "point defect", "of": {"defect": "N on O's site", "site": ["O", "4e", 0.0395, 0.5372, 0.2827]}, "method": {"name": "r²SCAN supercell at one k-point, searched from several starting structures in PBEsol, corrected for its size, and set against HSE06's band edges, with the energies of the states that are stable or nearly so from a larger supercell of 160 atoms", "program": "VASP 6.6.1, with our DFT code for the band edges and the permittivity, and pydefect 0.10.1 for the correction", "known_error": "Twenty-four acceptors' levels were 0.26 eV from measured ones on average, and mostly too deep; formation energies were 0.5 eV off for Schottky and Frenkel pairs, nearly all in halides, and a like calculation of neutral oxygen vacancies was 0.8 eV off; those tests had no larger supercell, with which 21 acceptors' error fell from 0.22 to 0.16 eV."}, "notes": ["The remaining notes are on the crystal's structure and ground state.", "The gap in r²SCAN is typically 20 to 30% too narrow, by our tests."], "caution": "Some of these results are doubtful; see the notes after them.", "structure": {"cell": {"a": 5.285, "b": 5.193, "c": 7.742, "beta": 91.37}, "sites": [["W", "4e", 0.2458, 0.2351, 0.2139], ["O", "4e", 0.0395, 0.5372, 0.2827], ["O", "4e", 0.2482, 0.1849, 0.4941], ["O", "4e", 0.4687, 0.5315, 0.7173]], "relaxed_in": "r²SCAN", "starting_structure": "a calculated one from the Materials Project"}, "values": {"host_band_gap_eV": 3.09, "stable_charges": null, "transition_levels": [{"charges": "+3/+2", "above_valence_band_eV": 1.75, "below_conduction_band_eV": 1.34}, {"charges": "+2/+1", "above_valence_band_eV": null, "below_conduction_band_eV": null}, {"charges": "+1/-1", "above_valence_band_eV": null, "below_conduction_band_eV": null}], "formation_energy_with_fermi_level_at_valence_band_top_eV": {"+3": -1.99, "+2": -0.25, "+1": null, "0": 3.59, "-1": 5.12}, "formation_energy_with_fermi_level_in_mid_gap_eV": null, "growth_for_these_energies": {"favours_the_defect": "most", "chemical_potentials_from_elements_at_0_K_eV": {"N": -1.03, "O": -2.3}, "in_equilibrium_with": ["N₂ gas at 1000 K and 1 bar", "solid W₉O₂₆ (structure by analogy)"]}, "unpaired_electrons": {"+3": 0, "+2": 1, "+1": 0, "-1": 0}, "capture_of_a_carrier": {"charge_before": 0, "captures": "electron", "zero_phonon_line_eV": 1.56, "relaxation_energy_eV": 1.08, "mean_phonon_energy_meV": 58, "huang_rhys_factor": 18.6, "classical_barrier_to_nonradiative_capture_eV": 0.05, "emission_peak_if_radiative_eV": null, "emission_width_at_300_K_eV": null}}, "ground_state": {"method": "r²SCAN", "program": "our DFT code", "energy_above_hull_meV_per_atom": 0, "magnetic_order": "none"}, "notes_on_the_results": {"notes": ["Charges from +3 to −1 were calculated, in a supercell of 64 atoms whose images lie 10.4 Å apart. There, at one mean-value k-point, away from Γ, VASP relaxed 100 defect structures with PBEsol, and then, with r²SCAN, the best at each charge that the defect held. A relaxation stops, often at its first step in the second functional, once it is predicted to gain under 4 meV more in the first or 8 meV in the second, and that gain is counted. One that runs out of steps may have up to 50 meV left. The size correction (after Kumagai and Oba) uses a static permittivity of 10 to 60 by axis. Each of three sites of O had its own search through the charges. The numbers here are for the site O1, on which the defect costs least in r²SCAN, to within 0.05 eV, at a charge of +3.", "Aligned by the mean electrostatic potential, HSE06's valence-band top lies 0.68 eV below r²SCAN's, and its conduction-band bottom 0.28 eV above r²SCAN's, whose gap is 2.12 eV with the supercell's settings. These values leave out spin–orbit coupling, which narrows the ground state's gap by 0.02 eV. Unless it is said below, a deep level stays put while those edges move, so its depth changes by that edge's shift.", "With r²SCAN, VASP also relaxed the states that are stable or nearly so in a larger supercell, of 160 atoms whose images lie 13.9 Å apart, and corrected them likewise. That changed their energies by +0.17 eV at +3, +0.06 eV at +2, +0.05 eV at +1, +0.01 eV at 0 and 0.00 eV at −1. The results include those changes, while the structures, the relaxation that follows a capture and any other state's energy are the first cell's. Counting from the valence-band top, the first cell alone gave (+3/−1) at 1.82 eV. Not all of that is settled. A still larger cell might move the formation energy by up to as much again, either way.", "At a charge of −1, it has 2 W at 1.79 to 1.92 Å, where O had 2 W at 1.83 to 1.99 Å. At a charge of +2, with one unpaired electron and 80% of the atoms' spin on one N and one O, it has 1 O at 1.33 Å and 1 W at 2.08 Å, where O had 2 W at 1.83 to 1.99 Å, and lies 0.3 Å off the site, and one O atom has moved 1.3 Å towards the defect's site. At a charge of +3, it has 1 O at 1.20 Å, where O had 2 W at 1.83 to 1.99 Å, and lies 0.3 Å off the site, and one O atom has moved 2.0 Å towards the defect's site.", "At a charge of 0 the defect can capture an electron from the conduction-band bottom, which frees 1.56 eV. The atoms then move, by 3.3 amu^½ Å in mass-weighted distance, and give 1.08 eV to phonons, so the emission peaks at 0.48 eV. Of that relaxation, 0.33 eV is the correction for the cell's size, mostly for the ions' polarisation beyond it. The motion and its forces are only those within the cell. By the forces that set off that motion, the phonons' mean energy is 58 meV, and so the Huang–Rhys factor is 19. That makes the band 0.59 eV wide at half its height in the cold, and 0.65 eV at 300 K. The two states' parabolas cross 0.05 eV up, which is the classical barrier to capture without light. Any error in HSE06's gap passes into these energies. This capture is at the level (0/−1), 1.53 eV above the valence-band top and 1.56 eV below the conduction-band bottom. That isn't among the levels above, since the state at a charge of 0 misses being stable by 0.26 eV where it comes nearest. In that state, with one unpaired electron and 56% of the atoms' spin on one N, it has 2 W at 1.94 to 1.97 Å, where O had 2 W at 1.83 to 1.99 Å. Stiff modes rule the phonons' mean energy, so the Huang–Rhys factor is a lower bound. By these energies so much of what the capture frees goes to phonons that it would hardly give light, so its peak and width are only for information. In our tests in GaN, this method's emission peaks were 0.15 to 0.9 eV too low.", "The levels on the other sites are only for information, and are from r²SCAN's energies in the first supercell, counted from HSE06's valence-band top. On O2 it costs 0.29 eV more in mid-gap, and has (+3/−1) at 1.73 eV. On O3 it costs 0.06 eV more in mid-gap, and has (+3/−1) at 1.80 eV.", "The closed shell at a charge of +1 came out unstable beside a stable open one, from whose structure it wasn't started. So a lower form or spin of it may have been missed, and its energy and levels aren't settled. That charge may be the lowest in mid-gap, so the energy there isn't settled.", "These numbers aren't settled, and are only for information. The charges that came out stable are +3, +2 and −1. With the Fermi level at the valence-band top, the formation energy came out at 2.11 eV at a charge of +1. Counted from the valence-band top, the runs put the level (+2/−1) at 1.79 eV. In mid-gap the formation energy came out at 2.64 eV.", "N₂ and O₂ are taken as no richer than at 1000 K and 1 bar, and all else is at 0 K. With the Fermi level less than 0.66 eV above the valence-band top its energy is below zero, so it would form until it had pushed the Fermi level back.", "Its structure at a charge of +1 isn't described here, and may differ by bonds that are broken or made. No charge more positive than +3 was calculated, though it may reach one, so a level may be missing, and the formation energy too high. Only the nearest neighbours are listed, so longer bonds may be left out. An element's sites are numbered in the order in which the structure lists them. In such a compound of W, HSE06's gap may be too wide as well as too narrow, and the levels' depths err with it. The edges' error also passes into the formation energies of charged states, and of those with a shallow or localised carrier."]}, "run_times": {"this_property": ["Our DFT code, r²SCAN single point (16 atoms, 48 k-points): 5 s on 4 vCPUs (AMD EPYC).", "Our DFT code, HSE06 single point with band energies (16 atoms, 48 k-points, bands at 4 k-points): 72 s on 16 vCPUs (Intel Xeon).", "Our DFT code, r²SCAN single point with band energies (16 atoms, 96 k-points, bands at 4 k-points): 7 s on 4 vCPUs (AMD EPYC).", "Our DFT code, r²SCAN DFPT Γ-point phonons, permittivity and Born charges with their ground state (16 atoms, 72 k-points, further k-points of its own for the field's response): 84 s on 16 vCPUs (Intel Xeon).", "pydefect, finite-size charge corrections, 107 runs: 1 to 3 s each on 4 vCPUs, summing to 3.8 min.", "Its runs, timed or not, include those on the perfect crystal, and any on an element, but not those behind its hull of competing phases."]}}